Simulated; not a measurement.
{"formula": "C17H16N4O2", "space_group": "P-1", "property": "Bader charges", "method": {"name": "r²SCAN+rVV10, with Bader's analysis of the density", "program": "our DFT code", "known_error": "In our tests on over 100 crystals, our DFT code's and VASP's mean charges of an element differed by 0.01 e in the median, and by about 0.3 e at most, in perchlorates, where our DFT code's match a calculation with all the electrons."}, "notes": ["Sites are numbered by element in the order of the structure's list, and are given only where an element's atoms differ by 0.05 e or more.", "A Bader charge is not an oxidation state: in a salt it's usually smaller, and in an alloy it also counts how the atoms share the space.", "Our own script averages the atoms' charges, and gives any maximum of the density on a bond between two like atoms of a non-metal or metalloid to those atoms.", "The remaining notes are on the crystal's structure and ground state.", "In a crystal of molecules, the gap in r²SCAN+rVV10 was typically 35 to 45% narrower than by G₀W₀ in our tests."], "caution": "The crystal's structure or ground state is in some doubt; see the notes after the results.", "values": {"mean_charges_e": {"C": 0.34, "H": 0.11, "O": -1.16, "N": -1.3}, "charges_of_unlike_sites_e": {"C1": -0.04, "C2": -0.05, "C3": 1.8, "C4": 1.69, "C5": -0.04, "C6": -0.05, "C7": -0.04, "C8": 1.83, "C9": -0.03, "C10": -0.05, "C11": -0.03, "C12": 0.43, "C13": -0.01, "C14": -0.04, "C15": -0.04, "C16": -0.05, "C17": 0.45, "H1": 0.05, "H2": 0.08, "H3": 0.05, "H4": 0.05, "H5": 0.51, "H6": 0.05, "H7": 0.06, "H8": 0.06, "H9": 0.06, "H10": 0.04, "H11": 0.08, "H12": 0.45, "H13": 0.07, "H14": 0.06, "H15": 0.05, "H16": 0.07}, "mean_basin_volumes_Å3": {"C": 9.7, "H": 6.2, "O": 13.3, "N": 16.1}}, "structure": {"cell": {"a": 4.749, "b": 12.951, "c": 13.659, "alpha": 120.85, "beta": 90.42, "gamma": 91.98}, "sites": [["C", "2i", 0.0508, 0.1283, 0.3584], ["C", "2i", 0.0479, 0.3187, 0.5338], ["C", "2i", 0.0629, 0.6287, 0.8558], ["C", "2i", 0.113, 0.8281, 0.9739], ["C", "2i", 0.152, 0.2041, 0.4694], ["C", "2i", 0.1556, 0.6435, 0.5131], ["C", "2i", 0.1535, 0.8342, 0.6887], ["C", "2i", 0.2189, 0.2514, 0.1666], ["C", "2i", 0.2296, 0.2933, 0.8546], ["C", "2i", 0.2577, 0.1695, 0.7959], ["C", "2i", 0.2572, 0.7195, 0.625], ["C", "2i", 0.3471, 0.4976, 0.8841], ["C", "2i", 0.3866, 0.3651, 0.8245], ["C", "2i", 0.3953, 0.8119, 0.3227], ["C", "2i", 0.4245, 0.688, 0.264], ["C", "2i", 0.4435, 0.1166, 0.7066], ["C", "2i", 0.4744, 0.6737, 0.6718], ["H", "2i", 0.1319, 0.0393, 0.3073], ["H", "2i", 0.124, 0.3785, 0.6209], ["H", "2i", 0.0806, 0.3335, 0.9227], ["H", "2i", 0.1303, 0.1145, 0.819], ["H", "2i", 0.2128, 1.0072, 0.0726], ["H", "2i", 0.2365, 0.5543, 0.4616], ["H", "2i", 0.23, 0.8937, 0.7758], ["H", "2i", 0.312, 0.1752, 0.506], ["H", "2i", 0.2467, 0.8521, 0.3911], ["H", "2i", 0.2785, 0.534, 0.9715], ["H", "2i", 0.3001, 0.6319, 0.2866], ["H", "2i", 0.426, 0.9091, 0.0914], ["H", "2i", 0.3463, 0.3589, 0.3845], ["H", "2i", 0.3872, 0.5992, 0.6801], ["H", "2i", 0.4599, 0.0196, 0.6595], ["H", "2i", 0.5375, 0.5478, 0.8855], ["O", "2i", 0.1273, 0.5158, 0.8203], ["O", "2i", 0.4263, 0.2295, 0.2186], ["N", "2i", 0.1055, 0.1525, 0.0769], ["N", "2i", 0.1454, 0.3639, 0.2069], ["N", "2i", 0.2017, 0.718, 0.9444], ["N", "2i", 0.2484, 0.9239, 0.0605]], "relaxed_in": "r²SCAN+rVV10", "starting_structure": "a measured one from the Crystallography Open Database"}, "ground_state": {"method": "r²SCAN+rVV10", "program": "our DFT code", "energy_above_hull_meV_per_atom": 191, "magnetic_order": "none"}, "notes_on_the_results": {"notes": ["The remaining notes are on the crystal's structure and ground state.", "Its volume ends 11% smaller and its cell's a ends 9% shorter than in the measured structure from which it began. The calculation leaves out thermal and zero-point expansion."]}, "run_times": {"this_property": ["Our DFT code, r²SCAN+rVV10 single point with Bader charges (78 atoms, 60 k-points): 90 s on 16 vCPUs (Intel Xeon)."]}}